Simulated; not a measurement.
{"formula": "UHf3N4", "space_group": "R-3m", "property": "magnetic ground state among collinear orders", "method": {"name": "r²SCAN", "program": "dft", "known_error": "On compounds of Ce, Yb and the actinides in our tests, it told rightly whether a magnet has a net moment or is an antiferromagnet in 29 of 41, and gave moments to 30 of 43 that have no magnetic order. Its competing phases and elements may have used any of our builds. Put on one zero, their energies agreed within 0.13 meV per atom in nine of ten, but about one magnetic run in fifty ended in another state."}, "notes": ["The moments are spins alone, and a site's is that within a sphere whose radius is about 0.4 of its atom's shortest bond.", "A label such as N2 counts that element's sites, in the structure's order.", "The values with spin–orbit coupling rest on a further run, with no atom moved and the spins started along c. All the others leave it out. A small change in an actinide's spin doesn't show that the coupling matters little.", "The polarisation is averaged over about 0.1 eV.", "A partly filled 5f shell has several states in r²SCAN, and a calculation can end in one that is up to 0.1 eV per atom above the lowest, with another gap and another ranking of the magnetic orders. In our tests, r²SCAN's volumes for metals with moments on uranium ran from 4% too small to 7% too large. In our tests against measurement, r²SCAN bound U₂N₃ too strongly, by 0.12 to 0.15 eV per atom, though it had UN's formation energy right.", "The moments on uranium are the spins alone, without the orbital moment, which opposes the spin and is usually as large or larger. The real moments on uranium, and their order, may be quite different, and in many such metals they vanish.", "DFT can miss strong correlation in the 5f bands of uranium, so the real states at the Fermi level may be quite different.", "r²SCAN can give a metal moments that are too large, or that the real one lacks, and can choose the wrong order."], "caution": "Some of these results are doubtful; see the notes after them.", "structure": {"cell": {"a": 3.226, "c": 32.808}, "sites": [["U", "3a", 0, 0, 0], ["Hf", "3b", 0, 0, 0.5], ["Hf", "6c", 0, 0, 0.2469], ["N", "6c", 0, 0, 0.1273], ["N", "6c", 0, 0, 0.3834]], "relaxed_in": "r²SCAN", "starting_structure": "a calculated one, made by putting other elements into a structure from the Materials Project or the Crystallography Open Database and relaxing it with the learned potential PET-OMat"}, "values": {"magnetic_order": "ferromagnetic", "kind_of_order_is_decided_in_this_method": false, "net_moment_μB_per_formula_unit": 2.04, "magnetisation_T": 0.24, "site_moments_μB": {"U": 1.59, "N2": -0.04}, "spin_polarisation_at_fermi_level_percent": 19, "with_spin_orbit": {"sizes_of_spin_moments_μB": {"U": 1.46}, "net_spin_moment_μB_per_formula_unit": 1.87}, "without_it_on_the_same_k_points": {"sizes_of_spin_moments_μB": {"U": 1.59}, "net_spin_moment_μB_per_formula_unit": 2.01}, "list_of_orders": [{"order": "spins opposed in none of the U–U pairs at 3.23 Å and all at 11.09 Å", "energy_meV_per_magnetic_atom": -2.9}, {"order": "parallel spins", "energy_meV_per_magnetic_atom": 0}, {"order": "spins opposed in none of the U–U pairs at 3.23 Å and half at 11.09 Å", "energy_meV_per_magnetic_atom": 1.7}, {"order": "spins opposed in 1/3 of the U–U pairs at 3.23 Å and 1/6 at 11.09 Å", "energy_meV_per_magnetic_atom": 65}]}, "ground_state": {"method": "r²SCAN", "program": "dft", "energy_above_hull_meV_per_atom": 12}, "notes_on_the_results": {"notes": ["By their coarse meshes of k-points, the list's energies can be several meV off.", "The magnetic order is undecided, since the lowest states are too close to rank with confidence. One of them has opposed spins and no net moment, and the values are for another.", "This is the lowest state found from 12 collinear starts. The list's distances and energies, per U, are from rougher runs with fewer k-points, on the structure relaxed from parallel spins. With the full k-points, and relaxed only where that promised a gain, the best other state lies within 0.1 meV per U of it. The list leaves out further states, from +133 up."]}}